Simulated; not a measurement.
{"formula": "RuRh4Ga5", "space_group": "P4/mmm", "property": "optical response and colour of a metal", "method": {"name": "r²SCAN", "program": "dft", "known_error": "In our tests on 21 metals, its reflectance near 633 nm missed the measured one by 4 percentage points in the median, but by 19 to 28 in copper, TiN and AuAl₂, and in an earlier test by 38 in VN."}, "notes": ["The spectrum is that of independent particles, without local fields or spin–orbit coupling. The free electrons' damping isn't calculated, but taken as 0.1 eV. The transitions between bands are smeared by 0.1 eV, and their lifetimes, which would smooth peaks and dips, are left out.", "A reflectance is a flat surface's at normal incidence, and the colour is that of its mirror reflection in daylight. They and ε are means over polarisations. The film is free-standing and has that mean ε, and the sunlight is AM1.5G. The sphere is far smaller than the wavelength, and a value for a range is a mean over photon energy.", "The lowest plasmon is taken as the first energy at which ε₁ rises through zero with an ε₂ under 2, or under 5 if that zero is sharp. The strongest peak of energy loss can lie far higher. Over 8 eV ε₁ often grazes zero, so the plasmon can be many eV wide, and another zero could have counted. Its energy hasn't been tested against measurement."], "structure": {"cell": {"a": 3.005, "c": 14.964}, "sites": [["Ru", "1a", 0, 0, 0], ["Rh", "2g", 0, 0, 0.2013], ["Rh", "2g", 0, 0, 0.4003], ["Ga", "1d", 0.5, 0.5, 0.5], ["Ga", "2h", 0.5, 0.5, 0.0962], ["Ga", "2h", 0.5, 0.5, 0.2981]], "relaxed_in": "r²SCAN", "starting_structure": "a calculated one from the Open Quantum Materials Database"}, "values": {"unscreened_plasma_energy_of_free_electrons_eV": 4.43, "least_unscreened_plasma_energy_over_polarisations_eV": 4.15, "polarisation_of_plasmon_and_onset": "none, as they are those of the mean ε", "lowest_plasmon_eV": 19.57, "interband_onset_eV": null, "reflectance_percent": {"450 nm": 45, "550 nm": 46, "633 nm": 47, "650 nm": 47}, "permittivity_at_633_nm": {"ε1": 3.6, "ε2": 16}, "interband_ε2": {"0.5 eV": 35, "0.75 eV": 23, "1 eV": 21, "1.25 eV": 21, "1.5 eV": 18, "2 eV": 16, "3 eV": 13, "5 eV": 5.0}, "colour_CIELAB": {"L*": 74, "a*": -1, "b*": 1, "C*": 1}, "sunlight_absorbed_by_an_opaque_piece_percent": 47, "daylight_through_a_10_nm_film_percent": 28, "width_of_hyperbolic_range_eV": 0.0, "absorption_of_a_small_sphere_in_water_um2_per_um3": {"400 to 700 nm": 15, "700 to 1350 nm": 6.9}, "mean_interband_ε2_from_800_to_2500_nm": 23}, "ground_state": {"method": "r²SCAN", "program": "dft", "energy_above_hull_meV_per_atom": 14, "magnetic_order": "none"}, "notes_on_the_results": {"notes": ["The free electrons' plasma energy is 4.43 eV (4.6 across c and 4.1 along c). The mean ε₁ first rises through zero at 1.46 eV, but with an ε₂ of 20 that is too damped to count as a plasmon. The lowest zero that is sharp, or has little loss, is the plasmon at 19.57 eV.", "Up to 8 eV, the mean ε₂ of the transitions between bands has a local peak of 11 at 7.2 eV. It is already over 1 at 0.3 eV, the lowest energy that is looked at, so no onset is given. A clear window, in which it stays under 1 just above the plasmon, is looked for only where the plasmon lies under 5 eV.", "Between 0.5 and 5 eV, a small sphere of it in water absorbs with its most prominent peak at 4.55 eV, where its cross-section for each volume is 56 μm² per μm³ and ε is 0.26 + 6.2i for the polarisation that absorbs most. The sphere's plasmon needs ε₁ near −3.5 and a small ε₂.", "From 4.12 eV to 4.46 eV, ε₁ is negative for one polarisation and positive for another, and that is the widest of several such stretches. But to count as hyperbolic it has to be larger in size than ε₂ in both, and no such range is 0.05 eV wide. Within that stretch it comes nearest at 4.38 eV, where ε is 0.21 + 7.0i across c and −0.22 + 6.9i along c."]}, "run_times": {"this_property": ["r²SCAN single point with independent-particle optics (10 atoms, 392 k-points, 144 bands, k·p interpolation between the k-points): 2.1 min on 4 vCPUs (AMD EPYC)."]}}